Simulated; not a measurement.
{"formula": "Co(ClO4)2", "space_group": "R-3", "property": "magnetic ordering temperature, exchange couplings and magnons", "method": {"name": "r²SCAN+rVV10 fit to collinear orders' energies, with a classical Monte Carlo", "program": "The DFT code and UppASD 6.0.2", "known_error": "On insulators in our tests, it came within a quarter of the measured ordering temperature for 8 of 17, and was mostly too high."}, "notes": ["These values belong to the calculated collinear order, which may well not be the real one, and another order would have others.", "The couplings are from the energies of collinear orders, with the relaxed crystal held. 6 runs were made, in cells of up to 22 atoms. The k-meshes have 36 to 49 points.", "They are fitted to E = −Σ J e·e over pairs of unit vectors, so a positive J favours parallel spins. There are 3 couplings, out to 8.9 Å, which take in those of longer bonds. The fit has no separate term for one bond within that reach, at 8.28 Å, so its coupling is either missing or taken in by others. They have as many terms as there are energies, so nothing tests the fit.", "The model leaves out anisotropy, which can hold a collinear order against a small gain.", "The Curie–Weiss temperature is much rougher than an ordering temperature, and can have the wrong sign where couplings compete.", "A coupling's neighbours are the number of such pairs that an atom of its first site has, on average.", "With the same couplings, quantum spins S would have mean-field and Curie–Weiss temperatures (S + 1)/S times as large as these classical ones.", "The remaining notes are on the crystal's structure and ground state.", "Without a U, the gap in r²SCAN+rVV10 of a compound with moments on an open d shell can be several times too narrow.", "r²SCAN+rVV10 can choose the wrong magnetic order, or give one to a crystal that really has none."], "caution": "Some of these results are doubtful; see the notes after them.", "values": {"curie_temperature_K": null, "mean_field_temperature_K": 7.4, "curie_weiss_temperature_K": 7.4, "model_keeps_the_order": false, "magnon_bandwidth_meV": null, "mean_spins_with_what_they_induce_μB": {"Co": 3.0}, "chief_couplings": [{"pair": "Co–Co", "distance_Å": 4.78, "neighbours": 6, "J_meV": 0.32}, {"pair": "Co–Co", "distance_Å": 7.48, "neighbours": 6, "J_meV": 0.0}, {"pair": "Co–Co", "distance_Å": 8.88, "neighbours": 6, "J_meV": 0.0}]}, "structure": {"cell": {"a": 4.782, "c": 20.87}, "sites": [["Co", "3a", 0, 0, 0], ["Cl", "6c", 0, 0, 0.2506], ["O", "6c", 0, 0, 0.1832], ["O", "18f", 0.0122, 0.2928, 0.7247]], "relaxed_in": "r²SCAN+rVV10", "starting_structure": "a calculated one from the Materials Project"}, "ground_state": {"method": "r²SCAN+rVV10", "program": "dft", "energy_above_hull_meV_per_atom": 195, "magnetic_order": "ferromagnetic", "kind_of_order_is_decided_in_this_method": false}, "notes_on_the_results": {"notes": ["All of one atom's couplings add up to: Co +1.92 meV.", "Cooled in UppASD, the model ends in another collinear order, under 0.01 meV per spin below this order. That gain is 0.4% of the cooled state's energy. In that state the Co–Co pairs at 7.48 Å that are parallel in this order have a mean cosine of −1.00, and the Co–Co pairs at 8.88 Å that are parallel in this order have a mean cosine of −1.00.", "In a classical Monte Carlo (UppASD) the cooled state orders at 3.8 K, against 7.4 K in mean field. Since that state isn't the collinear order that was calculated, only the mean-field figure, which is nearly the same for both, is given as a value. In one direction its order has next to no stiffness, since its layers or chains are hardly coupled or since couplings cancel, and a lone layer or chain of such spins never quite orders. So the Monte Carlo's figure is only an estimate: the temperature at which the order spreads across the finite sample that was simulated, or across one of its layers. Whether and where the real crystal orders would depend on its anisotropy and on quantum fluctuations, which are left out.", "The remaining notes are on the crystal's structure and ground state.", "The magnetic order is undecided, since the lowest states are too close to rank with confidence."]}, "run_times": {"this_property": ["r²SCAN+rVV10 single point, 6 runs (22 atoms, spin-polarised): from 7 s (49 k-points) to 12 s (45 k-points) on 16 vCPUs (AMD EPYC), summing to 53 s.", "UppASD, classical Heisenberg Monte Carlo temperature scan with the model's ground state (1 spin and 9 couplings per cell, supercells of some thousands of spins): 39 s on 16 vCPUs (AMD EPYC).", "Together these used 25 vCPU-minutes."]}}